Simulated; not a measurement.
{"formula": "CsRb2PaCl8", "space_group": "P2/m", "property": "relaxed structure and formation energy", "method": {"name": "r²SCAN+rVV10", "program": "dft", "known_error": "On compounds of Pa to Cm in our tests, with or without rVV10, it missed over 50 measured formation enthalpies by 0.07 to 0.08 eV per atom and 147 volumes by 2.2% on average. Its competing phases and elements may have used any of our builds. Put on one zero, their energies agreed within 0.13 meV per atom in nine of ten, but about one magnetic run in fifty ended in another state."}, "notes": ["A learned potential took the relaxation's first steps, and DFT finished it. No distortion of lower symmetry was looked for, except any that an order of spins or orbitals brings, so the crystal may be unstable against one.", "The values with spin–orbit coupling rest on a further run, with no atom moved. All the others leave it out. With Pa to Cm we haven't tested the coupling's effect on the formation energy against measurement, and it can differ much between functionals and between programs.", "The hull is built from a list of measured and predicted phases of these elements, in the same method. Most of those were relaxed by a learned potential and then loosely by DFT, which in a few left the potential's cell as it was.", "In our tests the cohesive energies of Th to Cm missed by up to 1 eV per atom.", "A label such as Cl1 counts that element's sites, in the structure's order.", "The formation energy is relative to bcc Cs, bcc Rb, tetragonal Pa and Cl₂ molecules.", "Our list of phases has no other structure of this formula, so none was compared.", "Few compounds of Pa have been made, so a missing competing phase is likelier than usual.", "Protactinium has no stable isotope, so this crystal is radioactive.", "Where empty 5f levels set the gap, that in r²SCAN+rVV10 can be far narrower than a hybrid functional's, and we haven't tested it against measurement.", "With spin–orbit coupling a gap in r²SCAN+rVV10 is usually too narrow, so it needn't be nearer the real one than the gap without."], "caution": "Some of these results are doubtful; see the notes after them.", "values": {"formation_energy_eV_per_atom": -2.212, "energy_above_hull_meV_per_atom": 95, "cohesive_energy_eV_per_atom": 3.86, "band_gap_eV": 0.66, "gap_is_direct": false, "least_direct_gap_eV": 0.68, "density_g_per_cm3": 3.23, "volume_Å3_per_atom": 35.02, "magnetic_order": "none", "formation_energy_with_spin_orbit_eV_per_atom": -2.219, "band_gap_with_spin_orbit_eV": 0.52, "least_direct_gap_with_spin_orbit_eV": 0.52, "dimensions_of_bonding": 3, "is_polar": false, "nearest_neighbours_Å": {"Pa–Cl": 2.55, "Rb–Cl": 3.08, "Cs–Cl": 3.44}, "neighbours": {"Cs": "8 Cl (2 at 3.44, 2 at 3.53 and 4 at 3.71 Å)", "Rb": "8 Cl at 3.08 to 3.81 Å", "Pa": "6 Cl (2 at 2.55 and 4 at 2.56 Å) [PaCl₆ octahedron, angles 86 to 94°]", "Cl1": "2 Rb at 3.08 Å (99° apart) and 2 Cs at 3.44 and 3.53 Å", "Cl2": "1 Pa at 2.55 Å and 2 Rb at 3.40 Å", "Cl3": "1 Pa at 2.56 Å, 2 Rb at 3.52 and 3.81 Å and 1 Cs at 3.71 Å"}, "lowest_mixture_of_other_formulas": [{"formula": "CsPaCl6", "space_group": "C2/c", "share_of_atoms": 0.667, "formation_energy_eV_per_atom": -2.32, "structure_is_by_analogy": true}, {"formula": "RbCl", "space_group": "Pm-3m", "share_of_atoms": 0.333, "formation_energy_eV_per_atom": -2.282, "structure_is_from": "the Materials Project"}], "energy_above_that_mixture_meV_per_atom": 95}, "structure": {"cell": {"a": 5.859, "b": 10.248, "c": 7.345, "beta": 107.63}, "sites": [["Cs", "1a", 0, 0, 0], ["Rb", "2l", 0.5, 0.2292, 0.5], ["Pa", "1b", 0, 0.5, 0], ["Cl", "2m", 0.3879, 0, 0.7306], ["Cl", "2n", 0.4296, 0.5, 0.2221], ["Cl", "4o", 0.078, 0.3187, 0.7865]], "relaxed_in": "r²SCAN+rVV10", "before_relaxation": {"source": "a calculated one from the Alexandria database", "space_group": "P2/m", "cell": {"a": 6.072, "b": 10.515, "c": 7.816, "beta": 104.45}, "sites": [["Cs", "1a", 0, 0, 0], ["Rb", "2l", 0.5, 0.2248, 0.5], ["Pa", "1b", 0, 0.5, 0], ["Cl", "2m", 0.4298, 0, 0.7412], ["Cl", "2n", 0.3984, 0.5, 0.2105], ["Cl", "4o", 0.0962, 0.3241, 0.8029]]}}, "notes_on_the_results": {"notes": ["With a gap as narrow as this crystal's, r²SCAN+rVV10 can put the wrong valley lowest, as it does in Ge.", "The RbCl in the mixture lies 5 meV per atom below its usual form, which is in space group Fm-3m (COD 9009736).", "No moments survive from a start with parallel spins.", "The band gap is indirect, from the zone-boundary point k = (0, 0.5, 0) to the zone-boundary point k = (0.5, 0.5, −0.5). The least direct gap lies at the zone-boundary point k = (0, 0.5, 0). Here k is in the reciprocal axes of the conventional cell.", "Spin–orbit coupling changes the gap by at most a third, and on average narrows the direct gaps by under a third of the least one, so the bands are taken not to be inverted by it."]}, "run_times": {"relaxation_and_ground_state": ["The learned potential PET-MAD, first guess at the structure, which DFT may not use (12 atoms): 9 s on 4 vCPUs (Intel Xeon).", "r²SCAN+rVV10 single point, 2 runs (12 atoms): 20 s (40 k-points) and 29 s (24 k-points, spin-polarised) on 4 vCPUs (Intel Xeon).", "r²SCAN+rVV10 single point (12 atoms, 96 k-points): 14 s on 16 vCPUs (Intel Xeon).", "r²SCAN+rVV10 relaxation, 3 runs (12 atoms): from 5 s (40 k-points, 2 steps) to 16 s (40 k-points, 8 steps) on 16 vCPUs (Intel Xeon), summing to 36 s.", "r²SCAN+rVV10 single point with band energies, 2 runs (12 atoms, 48 k-points): 14 s (bands at 40 k-points) and 23 s (bands at 128 k-points) on 16 vCPUs (Intel Xeon).", "r²SCAN+rVV10+SOC single point with band energies, 2 runs (12 atoms, 40 k-points): 19 s (with a search for the band edges over many further k-points) and 23 s (bands at 12 k-points) on 16 vCPUs (Intel Xeon).", "Together these used 38 vCPU-minutes."]}}